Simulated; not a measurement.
{"formula": "RaHg2F8", "space_group": "I422", "property": "refractive index and optical absorption", "method": {"name": "r²SCAN by independent particles, moved to HSE06's gap, without excitons, local fields, phonons or spin–orbit coupling", "program": "dft", "known_error": "We have no test on magnets, and in our tests on 54 other crystals with direct gaps over 1.2 eV, it missed the refractive index measured below the gap by 3% on average."}, "notes": ["Spin–orbit coupling, which is left out, narrows the band gap by an estimated 0.11 eV, and may move the onsets by as much.", "The onsets share the error of HSE06's gap. We have no test on such magnets, and in our tests on 44 magnetic insulators of 3d metals HSE06 missed the measured gap by 0.7 eV on average.", "The remaining notes are on the crystal's structure and ground state.", "Nearly all the compounds of Ra from which the hull is built are copies of like elements' compounds, so a missing competing phase is likelier than usual.", "With spin–orbit coupling a gap in r²SCAN is usually too narrow, so it needn't be nearer the real one than the gap without.", "r²SCAN can choose the wrong magnetic order, or give one to a crystal that really has none."], "caution": "Some of these results are doubtful; see the notes after them.", "structure": {"cell": {"a": 5.682, "c": 12.913}, "sites": [["Ra", "2a", 0, 0, 0], ["Hg", "4d", 0, 0.5, 0.25], ["F", "16k", 0.1856, 0.3069, 0.8566]], "relaxed_in": "r²SCAN", "starting_structure": "a guess, made by putting other elements into another crystal's structure, with its cell estimated from like compounds, by learned potentials and a fit to DFT's volumes"}, "values": {"refractive_index_at_long_wavelengths": 1.69, "electronic_permittivity": 2.84, "refractive_index_at_589_nm": 1.77, "refractive_index_at_589_nm_by_polarisation": {"across c": 1.71, "along c": 1.88}, "birefringence_at_long_wavelengths": 0.111, "birefringence_at_589_nm": 0.168, "abbe_number": null, "onset_of_direct_absorption_at_1_per_μm_eV": 2.37, "onset_above_band_gap_eV": 0.03, "onset_of_direct_absorption_at_10_per_μm_eV": 2.39, "direct_absorption_at_589_nm_per_μm": 0, "efficiency_of_an_ideal_solar_cell_0.5_μm_thick_by_direct_absorption_percent": 3.0}, "ground_state": {"method": "r²SCAN", "program": "dft", "energy_above_hull_meV_per_atom": 22, "magnetic_order": "antiferromagnetic"}, "notes_on_the_results": {"notes": ["Every transition is moved up by 1.31 eV, which makes the least direct gap 2.37 eV, as in HSE06. The band gap in HSE06 is 2.34 eV, and without phonons nothing is absorbed between the two.", "The transition across r²SCAN's least direct gap is forbidden or nearly so: its Kane energy 2|p|²/m is under 0.01 eV. The first transition at that point whose mean Kane energy is 1 eV or more lies 2.95 eV higher. But absorption is strong just above that gap, so the transition across the least direct gap doesn't describe the edge.", "Up to 9 eV, the mean ε₂, smoothed by 0.1 eV, has peaks of 2.0 at 4.1 eV and 5.9 at 5.2 eV.", "The mean index doesn't rise from 656 nm to 486, where it is 1.74 and 1.72, so it has no Abbe number.", "Sunlight (AM1.5G) offers 8.3 mA/cm² above the band gap of 2.34 eV, of which a film 500 nm thick on a mirror, with no reflection at its front, absorbs 1.6. With only the radiative loss of a perfect absorber with that gap, a film's efficiency would be 3.0%. That is as uncertain as the absorption near the edge.", "The shift exceeds the gap that it corrects, so the strength of the absorption near the edge is uncertain. Where that absorption is strong, the index is uncertain too, even at long wavelengths. In a magnet one shift for all transitions is crude, and those within an ion's own shell, which colour many such crystals, are missing. If p, d or f levels of Hg form a band edge, spin–orbit coupling mixes them, which can brighten a weak or forbidden transition, though not one that parity forbids.", "The remaining notes are on the crystal's structure and ground state.", "At its size, the gap in r²SCAN is typically 20 to 40% too narrow, by our tests, and can be under half the real one."]}, "run_times": {"this_property": ["HSE06 single point with band energies (22 atoms, 8 k-points, bands at 4 k-points, spin-polarised): 71 s on 32 vCPUs (Intel Xeon).", "r²SCAN single point with independent-particle optics, 2 runs (22 atoms, 100 k-points, spin-polarised): 21 s (1 k-point for the optics, 41 empty bands) and 8.5 min (92 empty bands, k·p interpolation between the k-points) on 16 vCPUs (AMD EPYC).", "Together these used 3.0 vCPU-hours."]}}